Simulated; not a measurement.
{"formula": "VO2", "space_group": "Cc", "property": "magnetic ground state among collinear orders", "method": {"name": "r²SCAN+U (U = 1 eV on V)", "program": "dft", "known_error": "On oxides and halides with a U in our tests, it told rightly whether a magnet has a net moment or is an antiferromagnet in 158 of 184, missed measured ordered moments by 0.3 μB on average, and gave an order to 10 of 11 that really have none. Its competing phases and elements may have used one too. Put on one zero, their energies agreed within 0.13 meV per atom in nine of ten, but about one magnetic run in fifty ended in another state."}, "notes": ["The moments are spins alone, and a site's is that within a sphere whose radius is about 0.4 of its atom's shortest bond.", "A label such as V1 counts that element's sites, in the structure's order.", "A U can give moments to a compound with one d electron that really has none, as it does the metal SrVO₃, and VO₂, whose ions really pair."], "caution": "Some of these results are doubtful; see the notes after them.", "structure": {"cell": {"a": 5.531, "b": 8.154, "c": 9.052, "beta": 91.67}, "sites": [["V", "4a", 0, 0.0716, 0], ["V", "4a", 0.0132, 0.4318, 0.9934], ["V", "4a", 0.24, 0.2387, 0.2544], ["O", "4a", 0.0513, 0.2528, 0.8625], ["O", "4a", 0.1734, 0.0766, 0.37], ["O", "4a", 0.1848, 0.4174, 0.3799], ["O", "4a", 0.3185, 0.0775, 0.0889], ["O", "4a", 0.3222, 0.4198, 0.0937], ["O", "4a", 0.4518, 0.2496, 0.6291]], "relaxed_in": "r²SCAN+U (U = 1 eV on V)", "starting_structure": "a calculated one from the Alexandria database"}, "values": {"magnetic_order": "ferromagnetic", "kind_of_order_is_decided_in_this_method": true, "net_moment_μB_per_formula_unit": 1.0, "magnetisation_T": 0.34, "site_moments_μB": {"V1": 0.8, "V2": 0.82, "V3": 0.82, "O1": -0.05, "O2": -0.08, "O4": -0.05, "O5": -0.06}, "list_of_orders": [{"order": "parallel spins", "energy_meV_per_magnetic_atom": 0}, {"order": "spins opposed in none of the V1–V2 pairs at 2.92 Å, none at 2.94 Å, all of the V1–V3 pairs at 2.96 Å, none at 3.64 Å, none of the V2–V3 pairs at 3.69 Å and all at 3.79 Å", "energy_meV_per_magnetic_atom": 12.1}, {"order": "spins opposed in half of the V1–V2 pairs at 2.92 Å, none at 2.94 Å, none of the V1–V3 pairs at 2.96 Å, half at 3.64 Å, half of the V2–V3 pairs at 3.69 Å and half at 3.79 Å", "energy_meV_per_magnetic_atom": 14.9}, {"order": "spins opposed in all of the V1–V2 pairs at 2.92 Å, none at 2.94 Å, none of the V1–V3 pairs at 2.96 Å, all at 3.64 Å, all of the V2–V3 pairs at 3.69 Å and all at 3.79 Å", "energy_meV_per_magnetic_atom": 26}]}, "ground_state": {"method": "r²SCAN+U", "program": "dft", "energy_above_hull_meV_per_atom": 80}, "notes_on_the_results": {"notes": ["By their coarse meshes of k-points, the list's energies can be several meV off.", "The crystal lies 80 meV per atom above another structure of this formula, one from our own calculations in space group P2_1/c.", "Another structure of this formula, a measured one (COD 3000344) in space group P2_1/c, lies 71 meV per atom below the crystal.", "The pairs that O bridges at over 140° are V–O–V at 3.64 to 3.86 Å (154 to 162°).", "This is the lowest state found from 18 collinear starts. The list's distances and energies, per V, are from rougher runs with fewer k-points, on the structure relaxed from parallel spins. With the two compared states relaxed and with the full k-points, the best other state lies 11.0 meV per V higher. The list leaves out further states, from +20 up.", "The electrons with a U may settle in several states, and this is the lowest that a search found in this cell."]}}